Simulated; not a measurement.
{"material": "amorphous Zr₅₅Al₄₅ oxynitride with 10% N", "family": "amorphous high-κ oxides", "design": {"base": "Zr", "second": "Al", "second_percent": 45, "third": null, "third_percent": 0, "fourth": null, "fourth_percent": 0, "nitrogen": 10}, "nominal_atomic_percent": {"Al": 16.73, "N": 6.28, "O": 56.55, "Zr": 20.44}, "method": "One cell of this glass, which learned potentials quenched from the melt and DFT then relaxed. One cell's values scatter about the glass's. Springs kept the hot anions from pairing. So fast a quench leaves more disorder than a real glass has, and the composition may really crystallise or unmix. VASP then calculated the cells in r²SCAN+rVV10 at one k-point, without spin. A cell counts as relaxed if no force is over 0.15 eV/Å. A learned potential proposes how the ions follow a strain or a field, and directions in which it slides are pinned. That can leave one cell's modulus a fifth too high. The moduli are Voigt's averages, an upper bound. Neighbours are counted within 1.32 times the cation's usual distance to its three nearest anions, and their means are over the cations. The mean bond length averages each kind of bond's median. The formation energy is from the elements' crystals and molecules, whose runs had their own cutoff and k-meshes, with no correction. The electrons' responses are plain r²SCAN's. The spectrum is of independent electrons on a finer mesh, with the empty bands raised by HSE06's shift. Tauc's line is fitted where α is 30,000 to 200,000 per cm, and no gap is given where it ends well below the cells' lowest transitions. The index is at 633 nm, from ε∞ in a finite field, with that spectrum's dispersion.", "check_against_measurements": {"summary": "Against measurements on dense films and bulk glasses of oxides and oxynitrides, this method's mean error, and its root-mean-square error in a change, were: density 1% low and 5% (45 cases); Young's modulus 18% low and 21% (29 cases); index 1% high and 3% (34 cases); dielectric constant κ 3% low and 37% (76 cases); Tauc gap 13% low and 23% (31 cases, and 1 with no value). Over amorphous materials of all sorts, they were 1% high and 2% for 50 bond lengths, and 1% high and 13% for 53 coordination numbers. No formation energy or thermal conductivity was compared.", "properties": {"density": {"bar": "met", "least_change_taken_as_resolved": "12%"}, "Young's modulus": {"bar": "missed, with an error in a change of 21% (23% among films), against a bar of 11% and 64% for predicting no change", "least_change_taken_as_resolved": "26%"}, "refractive index": {"bar": "missed, with an error in a change of 4.1% among films, against a bar of 3.5% and 19% for predicting no change", "least_change_taken_as_resolved": "7%"}, "dielectric constant κ": {"bar": "missed, with an error in a change of 37% (45% among films), against a bar of 15% and 90% for predicting no change", "least_change_taken_as_resolved": "57%"}, "Tauc gap": {"bar": "missed, with an error in a change of 23%, against a bar of 9% and 39% for predicting no change", "least_change_taken_as_resolved": "26%"}, "mean bond length": {"bar": "missed, with an error in a change of 2.7% among films, against a bar of 2% and 22% for predicting no change", "least_change_taken_as_resolved": "4%"}, "mean coordination number": {"bar": "missed, with an error in a change of 13% (15% among films), against a bar of 10% and 69% for predicting no change", "least_change_taken_as_resolved": "17%"}}}, "known_limit": "In the comparison with measurements, five of nine films with much La or Zr had a calculated κ of 1.6 to 1.8 times the measured one, though two of LaLuO₃ had a third too little. So a rise in κ that comes from adding either may not be real.", "atoms_in_the_cell": {"Al": 17, "N": 7, "O": 57, "Zr": 21}, "density_g_per_cm3": 4.751, "youngs_modulus_gpa": 175.655, "mean_coordination": 5.737, "mean_bond_length_angstrom": 2.034, "formation_energy_ev_per_atom": -3.23, "static_dielectric_constant": 18.957, "refractive_index": 2.097, "tauc_gap_ev": 4.155, "bulk_modulus_gpa": 130.181, "shear_modulus_gpa": 68.878, "electronic_dielectric_constant": 4.239, "hse06_gap_between_levels_at_gamma_ev": 4.208, "failures": [], "structure_from_the_learned_potential": {"cubic_cell_side_angstrom": 10.588, "positions_angstrom": {"Al": [[8.343, 5.351, 8.438], [6.54, 9.947, 10.066], [8.124, 9.306, 1.395], [3.368, 5.805, 0.231], [5.128, 8.081, 0.792], [6.697, 2.554, 9.053], [2.841, 7.724, 2.822], [8.12, 6.37, 0.323], [3.245, 2.113, 3.196], [5.723, 4.307, 6.803], [0.064, 10.222, 6.057], [3.574, 0.423, 5.542], [0.416, 2.678, 4.832], [2.293, 8.516, 5.537], [6.218, 2.156, 4.262], [4.543, 1.297, 8.051], [5.688, 7.124, 8.538]], "N": [[8.736, 9.559, 5.987], [4.574, 1.295, 4.158], [2.626, 1.272, 1.68], [6.644, 3.088, 0.238], [10.5, 10.227, 7.946], [6.333, 9.304, 1.342], [8.111, 1.536, 8.14]], "O": [[1.065, 3.799, 0.838], [1.239, 4.429, 4.102], [2.545, 5.976, 2.154], [3.988, 3.76, 2.987], [5.095, 2.994, 7.97], [0.238, 9.992, 4.229], [6.75, 3.401, 2.971], [1.837, 7.253, 4.272], [4.933, 6.341, 0.925], [7.277, 1.227, 5.478], [1.687, 1.771, 4.017], [3.88, 4.083, 0.342], [6.706, 3.604, 5.452], [9.712, 1.216, 2.692], [3.477, 7.781, 6.618], [1.713, 5.715, 6.986], [5.943, 0.744, 9.079], [4.92, 0.138, 6.749], [8.066, 0.28, 0.441], [3.434, 9.482, 4.407], [5.416, 8.525, 9.679], [1.045, 3.368, 6.328], [2.007, 4.008, 9.072], [7.985, 9.537, 8.843], [6.864, 6.326, 4.606], [8.823, 8.007, 0.393], [9.72, 4.119, 7.757], [7.034, 0.911, 2.999], [7.244, 4.039, 7.945], [7.163, 6.405, 9.371], [9.006, 6.387, 7.128], [5.708, 6.032, 7.068], [4.062, 4.415, 5.839], [4.005, 6.331, 9.068], [0.185, 7.609, 8.908], [9.295, 5.309, 10.054], [9.304, 3.95, 2.357], [3.047, 1.698, 6.947], [6.344, 8.367, 7.239], [3.417, 1.191, 9.401], [6.225, 9.221, 4.566], [4.279, 6.885, 3.917], [2.406, 9.127, 9.04], [9.345, 2.466, 10.527], [0.117, 10.124, 0.482], [9.436, 3.791, 5.038], [1.335, 8.741, 2.262], [10.405, 6.808, 1.916], [1.937, 6.761, 10.438], [9.966, 1.365, 5.581], [0.841, 1.738, 9.394], [8.847, 9.043, 2.949], [1.974, 10.23, 6.23], [3.915, 8.727, 1.88], [0.452, 8.179, 6.069], [9.698, 6.162, 4.333], [7.36, 5.699, 1.773]], "Zr": [[9.474, 0.622, 9.466], [10.453, 7.978, 3.78], [2.711, 3.744, 7.243], [8.115, 2.265, 1.568], [6.981, 10.312, 7.031], [2.632, 2.496, 0.086], [8.392, 2.716, 6.556], [2.334, 7.25, 8.349], [10.535, 5.343, 6.127], [3.205, 5.225, 4.102], [0.008, 3.74, 9.626], [8.627, 0.119, 4.218], [7.968, 4.986, 3.792], [0.929, 0.258, 2.348], [0.402, 8.079, 0.315], [5.518, 7.489, 5.528], [0.453, 4.971, 2.305], [5.194, 10.009, 3.106], [9.337, 8.391, 7.666], [1.856, 0.237, 8.281], [5.67, 4.38, 1.419]]}}, "structure_relaxed_by_dft": {"cubic_cell_side_angstrom": 10.576, "positions_angstrom": {"Al": [[8.337, 5.339, 8.42], [6.531, 9.951, 10.055], [8.17, 9.313, 1.36], [3.357, 5.811, 0.273], [5.147, 8.082, 0.788], [6.684, 2.56, 9.031], [2.875, 7.774, 2.882], [8.139, 6.38, 0.315], [3.248, 2.109, 3.193], [5.709, 4.308, 6.785], [0.057, 10.219, 6.076], [3.531, 0.417, 5.526], [0.419, 2.674, 4.789], [2.263, 8.482, 5.563], [6.209, 2.163, 4.25], [4.512, 1.293, 8.035], [5.674, 7.13, 8.539]], "N": [[8.719, 9.568, 5.995], [4.571, 1.287, 4.161], [2.633, 1.267, 1.678], [6.633, 3.079, 0.238], [10.481, 10.18, 7.968], [6.368, 9.295, 1.335], [8.089, 1.545, 8.115]], "O": [[1.079, 3.77, 0.818], [1.248, 4.385, 4.02], [2.59, 6.009, 2.148], [4.008, 3.745, 2.974], [5.073, 2.992, 7.948], [0.236, 9.971, 4.253], [6.756, 3.403, 2.959], [1.837, 7.222, 4.284], [4.95, 6.346, 0.927], [7.258, 1.233, 5.472], [1.721, 1.723, 4.057], [3.875, 4.087, 0.341], [6.691, 3.606, 5.437], [9.716, 1.261, 2.737], [3.443, 7.823, 6.702], [1.712, 5.706, 6.99], [5.932, 0.754, 9.055], [4.884, 0.117, 6.745], [8.049, 0.317, 0.447], [3.389, 9.449, 4.399], [5.402, 8.543, 9.663], [1.037, 3.397, 6.275], [2.027, 3.94, 9.033], [7.96, 9.551, 8.845], [6.897, 6.347, 4.61], [8.849, 8.015, 0.354], [9.712, 4.121, 7.732], [7.02, 0.927, 2.997], [7.223, 4.043, 7.928], [7.168, 6.417, 9.352], [8.951, 6.355, 7.069], [5.664, 6.031, 7.075], [4.062, 4.416, 5.808], [3.998, 6.357, 9.098], [0.133, 7.533, 8.853], [9.278, 5.288, 10.032], [9.302, 3.97, 2.318], [3.021, 1.68, 6.935], [6.387, 8.35, 7.242], [3.422, 1.118, 9.405], [6.237, 9.236, 4.575], [4.284, 6.891, 3.957], [2.194, 9.045, 9.297], [9.333, 2.484, 10.492], [0.061, 10.142, 0.539], [9.425, 3.788, 4.998], [1.378, 8.751, 2.267], [10.428, 6.841, 1.877], [1.844, 6.594, 10.396], [9.963, 1.376, 5.592], [0.843, 1.704, 9.383], [8.855, 9.049, 2.928], [1.957, 10.177, 6.273], [3.956, 8.725, 1.897], [0.421, 8.125, 6.061], [9.713, 6.148, 4.276], [7.378, 5.716, 1.771]], "Zr": [[9.452, 0.632, 9.462], [10.451, 7.968, 3.741], [2.713, 3.725, 7.202], [8.126, 2.276, 1.569], [6.945, 10.338, 7.034], [2.656, 2.484, 0.075], [8.39, 2.729, 6.532], [2.305, 7.204, 8.36], [10.524, 5.352, 6.1], [3.2, 5.219, 4.071], [0.026, 3.738, 9.593], [8.611, 0.109, 4.222], [7.978, 4.988, 3.758], [0.943, 0.258, 2.368], [0.456, 8.11, 0.237], [5.556, 7.476, 5.531], [0.465, 4.99, 2.243], [5.222, 10.01, 3.094], [9.261, 8.356, 7.641], [1.842, 0.164, 8.336], [5.665, 4.382, 1.412]]}}, "run_times": ["melt and quench on the learned potential PET-MAD-S 1.6 (with VASP's single points, to correct its pressure), 6 runs (97 to 102 atoms): 6,148 to 7,537 s each on 4 vCPUs (AMD EPYC).", "r²SCAN+rVV10 relaxation in VASP, 6 runs (97 to 102 atoms): 271 to 478 s each on 16 vCPUs (AMD EPYC, Intel Xeon).", "r²SCAN response to a field in VASP, 4 runs (97 to 102 atoms): 844 to 1,849 s each on 16 vCPUs (AMD EPYC, Intel Xeon).", "r²SCAN+rVV10 force constants in VASP, 4 runs (97 to 102 atoms): 516 to 1,362 s each on 16 vCPUs (AMD EPYC, Intel Xeon).", "r²SCAN+rVV10 elastic constants in VASP, 6 runs (97 to 102 atoms): 649 to 1,151 s each on 16 vCPUs (AMD EPYC, Intel Xeon).", "HSE06 levels in VASP, 4 runs (97 to 102 atoms): 209 to 293 s each on 16 vCPUs (AMD EPYC).", "r²SCAN optical spectrum in VASP, 4 runs (97 to 102 atoms): 568 to 938 s each on 16 vCPUs (AMD EPYC, Intel Xeon)."]}